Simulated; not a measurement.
{"formula": "Fe3Zn22", "space_group": "C2/m", "property": "orbital make-up of the electronic states", "method": {"name": "r²SCAN, with Löwdin's projections of the states", "program": "our DFT code", "known_error": "In our tests on 61 crystals, our DFT code and VASP agreed within 0.05 eV on a centre and 1 point on a share nine times in ten, but another choice of orbitals often changes a share by 10 to 60% of itself, and typically moves a centre by 0.1 eV, or by 0.3 for an early metal's d and 0.7 for a metal's p."}, "notes": ["Our DFT code projects the states on free atoms' orbitals, made orthogonal by Löwdin's method, and our own script averages over energy, so counts and shares are approximate.", "A shell's centre is the mean energy of the middle 80% of its filled states, over all its element's atoms, and its marks are the means around their 10% and 90% points. Its count includes its share of the bonds, so a formally empty shell has one too.", "In our tests against measurement (in arXiv:1505.05245 and arXiv:2007.11150), r²SCAN put the d states of Zn and Cd 1.6 to 3.2 eV too high.", "Energies are from the Fermi level, and states are counted down to −12 eV, or −17 for Zn 3d. A shell may have gaps between its marks, so its centre is a mean and needn't be a level. Weight in a distant band can pull a mark far out, and the centre too.", "Densities of states are of both spins, and are converged to about 5%, except beside narrow peaks and in dips. Those at the Fermi level are averaged over about 0.1 eV, so beside a steep edge they take in its tail.", "The remaining notes are on the crystal's structure and ground state.", "r²SCAN puts the magnetic metals Cr, Fe and Co too low in energy beside many of their compounds, so one that has been made can seem unstable, most of all where that element is among its competing phases.", "r²SCAN can give a metal moments that are too large, or that the real one lacks, and can choose the wrong order."], "caution": "Some of these results are doubtful; see the notes after them.", "structure": {"cell": {"a": 13.061, "b": 7.496, "c": 7.616, "beta": 110.29}, "sites": [["Fe", "2a", 0, 0, 0], ["Fe", "4i", 0.3485, 0, 0.5604], ["Zn", "4h", 0, 0.318, 0.5], ["Zn", "4i", 0.0228, 0, 0.676], ["Zn", "4i", 0.1733, 0, 0.2849], ["Zn", "4i", 0.3146, 0, 0.8767], ["Zn", "4i", 0.3584, 0, 0.2275], ["Zn", "8j", 0.0451, 0.2919, 0.188], ["Zn", "8j", 0.1577, 0.1796, 0.9673], ["Zn", "8j", 0.1929, 0.1877, 0.5977]], "relaxed_in": "r²SCAN", "starting_structure": "a guess, made by putting other elements into another crystal's structure, and relaxing or resizing it with learned potentials"}, "values": {"filled_shells": {"Fe 3d": {"electrons_per_atom": 7.2, "centre_eV": -2.18, "lower_mark_eV": -4.1, "upper_mark_eV": -0.5}, "Zn 3d": {"electrons_per_atom": 10.0, "centre_eV": -7.74, "lower_mark_eV": -8.4, "upper_mark_eV": -7.2}}, "states_at_the_fermi_level_per_eV_per_atom": 0.26, "mean_states_per_eV_per_atom_in_ranges_from_the_fermi_level": {"−1.5 to 0 eV": 0.41, "−0.3 to 0 eV": 0.27, "0 to 0.3 eV": 0.24, "0 to 1.5 eV": 0.3}, "shares_at_the_fermi_level_percent": {"Fe 3d": 42, "Zn 3d": 2, "the rest": 56}, "states_at_the_fermi_level_per_eV_per_atom_of_its_element": {"Fe 3d": 0.89, "Zn 3d": 0.006}}, "ground_state": {"method": "r²SCAN", "program": "our DFT code", "energy_above_hull_meV_per_atom": 11, "magnetic_order": "ferromagnetic"}, "notes_on_the_results": {"notes": ["Within 1.5 eV of the Fermi level the density of states, per eV and atom and averaged over about 0.1 eV, is highest (0.55) at −0.70 eV. Within 1.5 eV of the Fermi level it is lowest (0.24) at the upper end of that range.", "The rest of the states lies in shells that aren't named, such as most elements' outer s, or in no orbital, as between the atoms. At the Fermi level it is so large that the named shells are a poor description. Most metals' empty p shells aren't projected on, so their neighbours' counts and shares take in part of that weight."]}, "run_times": {"this_property": ["Our DFT code, r²SCAN single point with density of states (25 atoms, 180 k-points, 1,089-point k-mesh for the density of states, spin-polarised): 28 min on 16 vCPUs (Intel Xeon)."]}}